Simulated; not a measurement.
{"formula": "Fe2O3", "space_group": "R-3c", "property": "relaxed structure and ground state", "method": {"name": "B3LYP", "program": "dft", "in_general": "The crystal is relaxed with density functional theory in a plane-wave PAW code, using B3LYP, a hybrid functional that was fitted to molecules, with a fifth of exact exchange, with spin. DFT starts from a learned potential's guess (PET-MAD or PET-OMat) where that lies near the starting structure, and from the starting structure too where the guess goes far. A few collinear magnetic orders are tried wherever a moment survives, and the relaxation keeps the starting symmetry unless such an order lowers it. All this is at 0 K, for perfectly ordered crystals, without zero-point energy, spin–orbit coupling, a Hubbard U or long-range dispersion forces. Here r²SCAN relaxes each crystal first and searches its magnetic orders. B3LYP then relaxes it again on a coarser k-mesh, and its energy is corrected to the usual mesh by the change that r²SCAN shows between the two. In HSE06, where we tested it, that leaves an error of about 2 meV per atom in an insulator, and up to 20 in a metal. Where both functionals give a crystal no moments and a gap of over 0.15 eV, and r²SCAN shows that the coarser mesh displaces its structure, that is corrected in the same way."}, "structure": {"cell": {"a": 5.061, "c": 13.902}, "sites": [["Fe", "12c", 0, 0, 0.1438], ["O", "18e", 0.3075, 0, 0.25]], "relaxed_in": "B3LYP", "starting_structure": "a measured one from the Crystallography Open Database", "before_relaxation": {"space_group": "R-3c", "cell": {"a": 5.036, "c": 13.747}, "sites": [["Fe", "12c", 0, 0, 0.1448], ["O", "18e", 0.3061, 0, 0.25]]}}, "values": {"volume_Å3_per_atom": 10.28, "density_g_per_cm3": 5.16, "formation_energy_eV_per_atom": -1.781, "band_gap_eV": 3.34, "least_direct_gap_eV": 3.37, "magnetic_order": "antiferromagnetic", "net_spin_moment_μB_per_formula_unit": 0.0, "largest_atomic_spin_moment_μB": 3.85}, "measured": ["Measured at an unlisted temperature: a = 5.036 Å and c = 13.747 Å (Maslen et al., Acta Crystallographica B, 1994; COD 2101167). The relaxed volume is 2.1% larger. In the measured cell, the relaxed fractional coordinates put every atom within 0.02 Å of its measured place."], "notes_on_the_results": {"notes": ["Relaxed Fe₂O₃: space group R-3c, 10 atoms in the primitive cell, 10.28 Å³ per atom, 5.16 g/cm³", "Neighbours: Fe has 6 O (3 at 1.95 and 3 at 2.15 Å) [FeO₆ octahedron, uneven bonds, angles 78 to 103°]. O has 4 Fe (2 at 1.95 and 2 at 2.15 Å). The shortest Fe–Fe distance is 2.95 Å.", "Formation energy: −1.781 eV per atom, from ferromagnetic bcc Fe (space group Im-3m) and O₂ molecules.", "Magnetism: antiferromagnetic, with no net moment. Spins are opposed in all of the Fe–Fe pairs at 2.95 Å and in none at 2.99 Å. The moments within atomic spheres, whose radii are about 0.4 of each atom's shortest bond and so grow with it, are Fe ±3.85 μB. r²SCAN searched the magnetic orders from 13 collinear starts, and its best with opposed spins was then relaxed in B3LYP, as were parallel spins. In B3LYP it lies 282 meV per Fe below them. In r²SCAN itself, the best order with opposed spins lies 398 meV per Fe below parallel spins.", "r²SCAN had relaxed the crystal to 9.96 Å³ per atom.", "Band gap (B3LYP): 3.34 eV, indirect, from a point near k = (0.18, 0.4, 0.11) to a point near k = (0.25, 0.33, 0.67). At their nearest, the two edges' k-points lie 0.27 Å⁻¹ apart. The least direct gap is 3.37 eV, at a point near k = (0.15, 0.41, 0.1). On this structure r²SCAN's gap is 1.56 eV, and its least direct gap is 1.58 eV. Here k is in the reciprocal axes of the conventional cell."]}, "run_times": {"this_calculation": ["r²SCAN single point, 21 runs: from 3 s (10 atoms, 5×5×5 k-mesh, light settings) to 24 s (20 atoms, 64 k-points, spin-polarised, light settings) on 4 vCPUs, summing to 3.2 min.", "r²SCAN single point (10 atoms, 432 k-points, spin-polarised): 9 s on 16 vCPUs (Intel Xeon).", "r²SCAN relaxation, 2 runs (10 atoms, spin-polarised): 12 s (108 k-points, 7 steps) and 24 s (6×6×6 k-mesh, 6 steps) on 4 vCPUs.", "B3LYP single point, 2 runs (10 atoms, 4×4×4 k-mesh, spin-polarised): 16 to 19 s each on 16 vCPUs (Intel Xeon).", "PBEsol+U single point, 2 runs (10 atoms, 3×3×3 k-mesh, spin-polarised): 3 to 4 s each on 4 vCPUs.", "B3LYP single point, 2 runs (10 atoms, 4×4×4 k-mesh, spin-polarised): 33 to 34 s each on 16 vCPUs (Intel Xeon).", "B3LYP relaxation, 2 runs (10 atoms, 4×4×4 k-mesh, spin-polarised, 5 steps): 61 to 63 s each on 16 vCPUs (Intel Xeon).", "r²SCAN single point with band energies, 3 runs (10 atoms, 432 k-points, spin-polarised): from 7 s (bands at 94 k-points) to 8 s (bands at 60 k-points) on 16 vCPUs (Intel Xeon), summing to 23 s.", "B3LYP single point with band energies (10 atoms, 4×4×4 k-mesh, bands at 5 k-points, spin-polarised): 29 s on 16 vCPUs (Intel Xeon).", "Together these used 92 vCPU-minutes."]}}